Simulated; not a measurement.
{"formula": "ZrCu2", "space_group": "I4/mmm", "property": "plasma frequency and Fermi velocity", "method": {"name": "r²SCAN", "program": "The DFT code and BoltzTraP2 26.3.1", "known_error": "In our tests on 28 metals, its plasma frequencies missed the measured ones by 13% in the median and were mostly too high, most of all in the magnets Fe and FeSn, at 1.7 and 2.6 times the measured."}, "notes": ["BoltzTraP2 interpolated the bands from 2616 irreducible k-points. The sums over the Fermi surface are at 300 K, without spin–orbit coupling. The plasma frequency is Drude's, unscreened. All electrons are taken to have one mean free path λ, which isn't calculated. Correlations that make electrons heavier are left out."], "caution": "The crystal's structure or ground state is in some doubt; see the notes after the results.", "structure": {"cell": {"a": 3.285, "c": 8.48}, "sites": [["Zr", "2a", 0, 0, 0], ["Cu", "4e", 0, 0, 0.3191]], "relaxed_in": "r²SCAN", "starting_structure": "a calculated one from the Alexandria database"}, "values": {"plasma_frequency_eV": 2.69, "rms_fermi_velocity_1e5_m_per_s": 3.38, "resistivity_times_mean_free_path_1e-16_ohm_m2": 25.9, "lowest_plasma_frequency_eV": 1.8, "highest_plasma_frequency_eV": 3.04, "resistivity_times_mean_free_path_along_best_axis_1e-16_ohm_m2": 19.8, "resistivity_times_mean_free_path_along_worst_axis_1e-16_ohm_m2": 67.2}, "ground_state": {"method": "r²SCAN", "program": "dft", "energy_above_hull_meV_per_atom": 68, "magnetic_order": "none"}, "notes_on_the_results": {"notes": ["The plasma frequency is 3.04 eV in the ab plane and 1.80 along c, with a root mean square of 2.69. On their own k-mesh, these sums have 0.37 states per eV and atom at the Fermi level.", "The resistivity times λ is 19.8 × 10⁻¹⁶ Ω m² in the ab plane and 67.2 along c, with a harmonic mean of 25.9.", "The remaining notes are on the crystal's structure and ground state.", "Another structure of this formula, one from Alexandria in space group P6/mmm, lies 45 meV per atom below the crystal."]}, "run_times": {"this_property": ["r²SCAN single point with band energies, 8 runs (3 atoms, 972 k-points): from 8 s (bands at 153 k-points) to 24 s (bands at 1,308 k-points) on 4 vCPUs (Intel Xeon), summing to 2.2 min.", "BoltzTraP2, band interpolation and Boltzmann transport, 4 runs (3 atoms, 3 bands): from 5 s (153 irreducible k-points) to 42 s (2,616 irreducible k-points) on 4 vCPUs (Intel Xeon), summing to 61 s.", "Together these used 13 vCPU-minutes."]}}